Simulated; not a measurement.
{"formula": "CsRbPtS2", "space_group": "Imm2", "property": "orbital make-up of the electronic states", "method": {"name": "r²SCAN+rVV10, with Löwdin's projections of the states", "program": "our DFT code", "known_error": "In our tests on 61 crystals, our DFT code and VASP agreed within 0.05 eV on a centre and 1 point on a share nine times in ten, but another choice of orbitals often changes a share by 10 to 60% of itself, and typically moves a centre by 0.1 eV, or by 0.3 for an early metal's d and 0.7 for a metal's p."}, "notes": ["Our DFT code projects the states on free atoms' orbitals, made orthogonal by Löwdin's method, and our own script averages over energy, so counts and shares are approximate.", "A shell's centre is the mean energy of the middle 80% of its filled states, over all its element's atoms, and its marks are the means around their 10% and 90% points. Its count includes its share of the bonds, so a formally empty shell has one too.", "Energies are from the valence-band top, and states are counted down to −12 eV, or −17 for Cs 5p, Rb 4p and S 3p. A shell may have gaps between its marks, so its centre is a mean and needn't be a level. Weight in a distant band can pull a mark far out, and the centre too.", "The shares of the highest filled and the lowest empty state are means over any states that are degenerate with them. Those within 0.3 eV can differ, since a flatter band nearby can outweigh that state.", "The rest of the states lies in shells that aren't named, such as most elements' outer s, or in no orbital, as between the atoms. Most metals' empty p shells aren't projected on, so their neighbours' counts and shares take in part of that weight.", "The empty d shell of Cs isn't projected on, so the other atoms' shares take in part of that weight.", "These states are calculated without spin–orbit coupling, which would split Cs 5p, Pt 5d and Rb 4p.", "The remaining notes are on the crystal's structure and ground state.", "The gap in r²SCAN+rVV10 is typically 20 to 30% too narrow, by our tests."], "values": {"filled_shells": {"Cs 5p": {"electrons_per_atom": 5.9, "centre_eV": -8.99, "lower_mark_eV": -9.7, "upper_mark_eV": -8.1}, "Rb 4p": {"electrons_per_atom": 6.0, "centre_eV": -11.8, "lower_mark_eV": -12.3, "upper_mark_eV": -11.6}, "Pt 5d": {"electrons_per_atom": 8.7, "centre_eV": -2.81, "lower_mark_eV": -5.2, "upper_mark_eV": -0.9}, "S 3p": {"electrons_per_atom": 4.9, "centre_eV": -3.02, "lower_mark_eV": -5.6, "upper_mark_eV": -0.9}}, "shares_within_0.3_eV_of_the_valence_band_top_percent": {"S 3p": 53, "Pt 5d": 42, "the rest": 5}, "shares_within_0.3_eV_of_the_conduction_band_bottom_percent": {"S 3p": 41, "Pt 5d": 35, "the rest": 24}, "shares_of_the_highest_filled_state_percent": {"S 3p": 58, "Pt 5d": 39, "the rest": 3}, "shares_of_the_lowest_empty_state_percent": {"S 3p": 37, "Pt 5d": 36, "the rest": 27}}, "structure": {"cell": {"a": 3.664, "b": 7.371, "c": 10.079}, "sites": [["Cs", "2a", 0, 0, 0], ["Rb", "2a", 0, 0, 0.3828], ["Pt", "2b", 0, 0.5, 0.1888], ["S", "4d", 0, 0.206, 0.6892]], "relaxed_in": "r²SCAN+rVV10", "starting_structure": "a calculated one from the Open Quantum Materials Database"}, "ground_state": {"method": "r²SCAN+rVV10", "program": "our DFT code", "energy_above_hull_meV_per_atom": 10, "magnetic_order": "none"}, "notes_on_the_results": {"notes": ["The highest energy at which Cs 5p holds most of the states is −8.13 eV, and the next band begins 1.95 eV above that. The highest energy at which Rb 4p holds most of the states is −11.48 eV, and the next band begins 1.45 eV above that."]}, "run_times": {"this_property": ["Our DFT code, r²SCAN+rVV10 single point with density of states (5 atoms, 8×8×8 k-mesh, 17×17×17 k-mesh for the density of states): 73 s on 16 vCPUs (Intel Xeon)."]}}